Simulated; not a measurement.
{"series": "Ions by the loss of SMe from Se(SMe)X, in the gas", "what_changes": "the ligand X", "about": "These values are gathered from the members' own records, and the series may have further members that aren't given here. A pair of members is compared in the methods that have both. The methods disagree on it if two put it in opposite orders, each by more than any stated margin, and it's otherwise too close to tell if one is within that margin. Signs are counted likewise. A percentage is null where the mean size is within the margin. Agreement between methods doesn't show that they're right.", "quantities": [{"quantity": "the threshold at 0 K of dissociative attachment, with the electron on what is lost, in eV", "methods_and_checks": ["A threshold is the least energy that an electron has to bring for the parts at rest, with no barrier or resonance calculated, and a negative one means that the step gives out energy. Single points in PySCF, in a triple-zeta basis with diffuse functions (quadruple zeta for CCSD(T)), on ωB97X-D3(BJ) structures, with a shared spin–orbit shift and, unless the value is vertical, zero-point energy. A member may never have been made. Each ion has the lowest form that any start reached. Other isomers weren't searched for, and may lie lower. Thresholds of attachment aren't checked against measurements."], "members": [{"member": "e⁻ + SeH(SMe) → SeH + SMe⁻ (X = H)", "ωB97M-V": 0.5, "PBE0-D3(BJ)": 0.67, "r²SCAN-D4": 0.61, "B2GP-PLYP-D3(BJ)": 0.55, "CCSD(T)": 0.5}, {"member": "e⁻ + SeMe(SMe) → SeMe + SMe⁻ (X = Me)", "ωB97M-V": 0.54, "PBE0-D3(BJ)": 0.7, "r²SCAN-D4": 0.64, "B2GP-PLYP-D3(BJ)": 0.61, "CCSD(T)": 0.56}, {"member": "e⁻ + SeCl(SMe) → SeCl + SMe⁻ (X = Cl)", "ωB97M-V": 0.59, "PBE0-D3(BJ)": 0.78, "r²SCAN-D4": 0.76, "B2GP-PLYP-D3(BJ)": 0.68, "CCSD(T)": 0.61}, {"member": "e⁻ + Se(SMe)2 → Se(SMe) + SMe⁻ (X = SMe, methanethiolato)", "ωB97M-V": 0.3, "PBE0-D3(BJ)": 0.41, "r²SCAN-D4": 0.32, "B2GP-PLYP-D3(BJ)": 0.35, "CCSD(T)": 0.31}], "agreement": {"margin": 0.05, "all methods": {"on_each_member's_sign": {"agree": 4, "disagree": 0}, "on_each_pair's_order": {"agree": 4, "disagree": 0, "too_close_to_tell": 2}}, "PBE0-D3(BJ) against ωB97M-V": {"on_each_member's_sign": {"agree": 4, "disagree": 0}, "on_each_pair's_order": {"agree": 4, "disagree": 0, "too_close_to_tell": 2}, "mean_difference": 0.158, "mean_absolute_difference_as_percent_of_the_mean_size": 32.6, "mean_absolute_difference_in_changes_between_members_as_percent_of_their_mean_size": 27.5}, "r²SCAN-D4 against ωB97M-V": {"on_each_member's_sign": {"agree": 4, "disagree": 0}, "on_each_pair's_order": {"agree": 4, "disagree": 0, "too_close_to_tell": 2}, "mean_difference": 0.1, "mean_absolute_difference_as_percent_of_the_mean_size": 20.7, "mean_absolute_difference_in_changes_between_members_as_percent_of_their_mean_size": 50.5}, "B2GP-PLYP-D3(BJ) against ωB97M-V": {"on_each_member's_sign": {"agree": 4, "disagree": 0}, "on_each_pair's_order": {"agree": 4, "disagree": 0, "too_close_to_tell": 2}, "mean_difference": 0.065, "mean_absolute_difference_as_percent_of_the_mean_size": 13.5, "mean_absolute_difference_in_changes_between_members_as_percent_of_their_mean_size": 15.4}, "CCSD(T) against ωB97M-V": {"on_each_member's_sign": {"agree": 4, "disagree": 0}, "on_each_pair's_order": {"agree": 4, "disagree": 0, "too_close_to_tell": 2}, "mean_difference": 0.0125, "mean_absolute_difference_as_percent_of_the_mean_size": 2.6, "mean_absolute_difference_in_changes_between_members_as_percent_of_their_mean_size": 7.7}}}, {"quantity": "the threshold at 0 K of dissociative ionisation, in eV", "methods_and_checks": ["A threshold is the least energy that an electron has to bring for the parts at rest, with no barrier or resonance calculated, and a negative one means that the step gives out energy. Single points in PySCF, in a triple-zeta basis with diffuse functions (quadruple zeta for CCSD(T)), on ωB97X-D3(BJ) structures, with a shared spin–orbit shift and, unless the value is vertical, zero-point energy. A member may never have been made. Each ion has the lowest form that any start reached. Other isomers weren't searched for, and may lie lower. The check that follows covers only the members that are marked as within it. On 16 measured thresholds of dissociative ionisation (of halomethanes, three hydrides and three carbonyls), ωB97M-V is off by a mean of 0.25 eV (2.1%), which passes the limit of 3% that was set beforehand, as do its trends."], "members": [{"member": "e⁻ + SeH(SMe) → SeH⁺ + SMe + 2 e⁻ (X = H)", "ωB97M-V": 12.07, "PBE0-D3(BJ)": 12.14, "r²SCAN-D4": 12.13, "B2GP-PLYP-D3(BJ)": 12.0, "CCSD(T)": 12.05}, {"member": "e⁻ + SeMe(SMe) → SeMe⁺ + SMe + 2 e⁻ (X = Me)", "ωB97M-V": 11.18, "PBE0-D3(BJ)": 11.2, "r²SCAN-D4": 11.15, "B2GP-PLYP-D3(BJ)": 11.15, "CCSD(T)": 11.23}, {"member": "e⁻ + SeCl(SMe) → SeCl⁺ + SMe + 2 e⁻ (X = Cl)", "ωB97M-V": 11.72, "PBE0-D3(BJ)": 11.75, "r²SCAN-D4": 11.69, "B2GP-PLYP-D3(BJ)": 11.68, "CCSD(T)": 11.75}, {"member": "e⁻ + Se(SMe)2 → Se(SMe)⁺ + SMe + 2 e⁻ (X = SMe, methanethiolato)", "note": "In the reference determinant of CCSD(T), Se(SMe)⁺ is a mixture of spins (⟨S²⟩ is 0.41, against 0.00 for a pure singlet), which makes CCSD(T) less sure.", "ωB97M-V": 10.6, "PBE0-D3(BJ)": 10.64, "r²SCAN-D4": 10.53, "B2GP-PLYP-D3(BJ)": 10.53, "CCSD(T)": 10.55}], "agreement": {"margin": 0.05, "all methods": {"on_each_member's_sign": {"agree": 4, "disagree": 0}, "on_each_pair's_order": {"agree": 6, "disagree": 0}}, "PBE0-D3(BJ) against ωB97M-V": {"on_each_member's_sign": {"agree": 4, "disagree": 0}, "on_each_pair's_order": {"agree": 6, "disagree": 0}, "mean_difference": 0.04, "mean_absolute_difference_as_percent_of_the_mean_size": 0.4, "mean_absolute_difference_in_changes_between_members_as_percent_of_their_mean_size": 3.2}, "r²SCAN-D4 against ωB97M-V": {"on_each_member's_sign": {"agree": 4, "disagree": 0}, "on_each_pair's_order": {"agree": 6, "disagree": 0}, "mean_difference": -0.0175, "mean_absolute_difference_as_percent_of_the_mean_size": 0.4, "mean_absolute_difference_in_changes_between_members_as_percent_of_their_mean_size": 7.9}, "B2GP-PLYP-D3(BJ) against ωB97M-V": {"on_each_member's_sign": {"agree": 4, "disagree": 0}, "on_each_pair's_order": {"agree": 6, "disagree": 0}, "mean_difference": -0.0525, "mean_absolute_difference_as_percent_of_the_mean_size": 0.5, "mean_absolute_difference_in_changes_between_members_as_percent_of_their_mean_size": 3.0}, "CCSD(T) against ωB97M-V": {"on_each_member's_sign": {"agree": 4, "disagree": 0}, "on_each_pair's_order": {"agree": 6, "disagree": 0}, "mean_difference": 0.0025, "mean_absolute_difference_as_percent_of_the_mean_size": 0.3, "mean_absolute_difference_in_changes_between_members_as_percent_of_their_mean_size": 7.1}}}, {"quantity": "the threshold at 0 K of dissociative attachment, with the electron on what remains, in eV", "methods_and_checks": ["A threshold is the least energy that an electron has to bring for the parts at rest, with no barrier or resonance calculated, and a negative one means that the step gives out energy. Single points in PySCF, in a triple-zeta basis with diffuse functions (quadruple zeta for CCSD(T)), on ωB97X-D3(BJ) structures, with a shared spin–orbit shift and, unless the value is vertical, zero-point energy. A member may never have been made. Each ion has the lowest form that any start reached. Other isomers weren't searched for, and may lie lower. Thresholds of attachment aren't checked against measurements."], "members": [{"member": "e⁻ + SeH(SMe) → SeH⁻ + SMe (X = H)", "ωB97M-V": 0.22, "PBE0-D3(BJ)": 0.28, "r²SCAN-D4": 0.19, "B2GP-PLYP-D3(BJ)": 0.21, "CCSD(T)": 0.18}, {"member": "e⁻ + SeMe(SMe) → SeMe⁻ + SMe (X = Me)", "ωB97M-V": 0.68, "PBE0-D3(BJ)": 0.76, "r²SCAN-D4": 0.68, "B2GP-PLYP-D3(BJ)": 0.69, "CCSD(T)": 0.65}, {"member": "e⁻ + SeCl(SMe) → SeCl⁻ + SMe (X = Cl)", "ωB97M-V": -0.01, "PBE0-D3(BJ)": 0.13, "r²SCAN-D4": 0.12, "B2GP-PLYP-D3(BJ)": 0.03, "CCSD(T)": -0.02}, {"member": "e⁻ + Se(SMe)2 → Se(SMe)⁻ + SMe (X = SMe, methanethiolato)", "ωB97M-V": 0.29, "PBE0-D3(BJ)": 0.39, "r²SCAN-D4": 0.33, "B2GP-PLYP-D3(BJ)": 0.31, "CCSD(T)": 0.24}], "agreement": {"margin": 0.05, "all methods": {"on_each_member's_sign": {"agree": 3, "disagree": 0, "too_close_to_tell": 1}, "on_each_pair's_order": {"agree": 6, "disagree": 0}}, "PBE0-D3(BJ) against ωB97M-V": {"on_each_member's_sign": {"agree": 3, "disagree": 0, "too_close_to_tell": 1}, "on_each_pair's_order": {"agree": 6, "disagree": 0}, "mean_difference": 0.095, "mean_absolute_difference_as_percent_of_the_mean_size": 31.7, "mean_absolute_difference_in_changes_between_members_as_percent_of_their_mean_size": 12.1}, "r²SCAN-D4 against ωB97M-V": {"on_each_member's_sign": {"agree": 3, "disagree": 0, "too_close_to_tell": 1}, "on_each_pair's_order": {"agree": 6, "disagree": 0}, "mean_difference": 0.035, "mean_absolute_difference_as_percent_of_the_mean_size": 16.7, "mean_absolute_difference_in_changes_between_members_as_percent_of_their_mean_size": 24.3}, "B2GP-PLYP-D3(BJ) against ωB97M-V": {"on_each_member's_sign": {"agree": 3, "disagree": 0, "too_close_to_tell": 1}, "on_each_pair's_order": {"agree": 6, "disagree": 0}, "mean_difference": 0.015, "mean_absolute_difference_as_percent_of_the_mean_size": 6.7, "mean_absolute_difference_in_changes_between_members_as_percent_of_their_mean_size": 7.5}, "CCSD(T) against ωB97M-V": {"on_each_member's_sign": {"agree": 3, "disagree": 0, "too_close_to_tell": 1}, "on_each_pair's_order": {"agree": 6, "disagree": 0}, "mean_difference": -0.0325, "mean_absolute_difference_as_percent_of_the_mean_size": 10.8, "mean_absolute_difference_in_changes_between_members_as_percent_of_their_mean_size": 6.1}}}]}